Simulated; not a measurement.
{"formula": "SrCuScSe2S", "space_group": "Cmcm", "property": "point defect", "of": {"defect": "S vacancy"}, "method": {"name": "DD-RSH-CAM supercell at one k-point, with the atoms held where r²SCAN left them after a search in PBEsol, and corrected for its size", "program": "VASP 6.6.1, with our DFT code for the band gap and the permittivities, and pydefect 0.10.1 for the correction", "known_error": "Seven anion vacancies' levels were 0.2 eV from measured ones on average."}, "notes": ["Charges from +2 to 0 were calculated, in a supercell of 60 atoms whose images lie 9.9 Å apart. There, at one mean-value k-point, away from Γ, VASP relaxed six defect structures with PBEsol, and then, with r²SCAN, the best at each charge that the defect held. A relaxation stops, often at its first step in the second functional, once it is predicted to gain under 4 meV more in the first or 8 meV in the second, and that gain is counted. One that runs out of steps may have up to 50 meV left. The size correction (after Kumagai and Oba) uses a static permittivity of 14 to 21 by axis.", "The remaining notes are on the crystal's structure and ground state.", "r²SCAN puts Cu's and Ag's filled d levels too high, so such a compound's gap is typically 0.6 to 1.1 eV too narrow, and can close."], "caution": "Some of these results are doubtful; see the notes after them.", "values": {"host_band_gap_eV": 2.02, "stable_charges": [2, 0], "further_charges_may_be_stable": true, "transition_levels": [{"charges": "+2/0", "above_valence_band_eV": 0.94, "below_conduction_band_eV": 1.08}]}, "structure": {"cell": {"a": 3.935, "b": 13.292, "c": 9.914}, "sites": [["Sr", "4c", 0, 0.2606, 0.25], ["Cu", "4c", 0, 0.5253, 0.25], ["Sc", "4a", 0, 0, 0], ["Se", "8f", 0, 0.3635, 0.5564], ["S", "4c", 0, 0.9319, 0.25]], "relaxed_in": "r²SCAN", "starting_structure": "a calculated one from the Open Quantum Materials Database"}, "ground_state": {"method": "r²SCAN", "program": "our DFT code", "energy_above_hull_meV_per_atom": 0, "magnetic_order": "none"}, "notes_on_the_results": {"notes": ["VASP then ran DD-RSH-CAM on three of the defect's structures and on the perfect cell, with the atoms held. Those are the states that were stable in r²SCAN or might become so, and the hybrid hasn't tested any other charge. The valence-band top is the perfect cell's highest level, moved by r²SCAN's step from its k-point to the true top, and the gap of 2.0 eV is DD-RSH-CAM's by our DFT code. DD-RSH-CAM's share of exact exchange falls from 100% at short range to 13% at long range, which is the inverse of the crystal's electronic permittivity, and is half way between at 0.4 Å. In our tests DD-RSH-CAM gives Cu₂O its measured gap, but makes those of CuCl, CuBr and CuI 0.5 to 0.8 eV too wide.", "As the Fermi level rises through the gap, the defect's charge goes from +2 to 0. (+2/0) lies 0.94 eV above the valence-band top and 1.08 eV below the conduction-band bottom. It takes more than one electron at once, but there the charge +1 lies 0.09 eV higher, so near that a negative U isn't shown. No negative state was found to be stable in the gap.", "Counting from the valence-band top, the study from r²SCAN's energies, in HSE06's gap of 1.6 eV, has (+2/0) at 0.63 eV. That puts (+2/0) 0.98 eV below HSE06's conduction-band bottom.", "At a charge of +2, its 2 nearest Cu (at first 2.33 Å away) move about 0.45 Å outwards, and its 2 nearest Sc (at first 2.64 Å away) move about 0.2 Å outwards. At a charge of 0, its 2 nearest Cu (at first 2.33 Å away) move about 0.6 Å inwards, and its 2 nearest Sc (at first 2.64 Å away) move about 0.1 Å outwards.", "No run was made at a negative charge, since the search stops where PBEsol shows no level of the defect's own for more electrons, so such a state isn't ruled out."]}, "run_times": {"this_property": ["Our DFT code, r²SCAN DFPT permittivity and Born charges with their ground state (12 atoms, 96 k-points, further k-points of its own for the field's response): 36 s on 16 vCPUs (AMD EPYC).", "Our DFT code, RPA@r²SCAN dielectric matrix at one q-point with its ground state (12 atoms, 3 k-points, 1,082 empty bands, 150 eV screening cutoff): 28 s on 16 vCPUs (Intel Xeon).", "Our DFT code, DD-RSH-CAM single point (12 atoms, 81 k-points): 5.1 min on 16 vCPUs (Intel Xeon).", "Our DFT code, DD-RSH-CAM's screened stand-in single point with band energies (12 atoms, 81 k-points, bands at 1 k-point): 2.9 min on 16 vCPUs (Intel Xeon).", "Our DFT code, r²SCAN single point (12 atoms, 48 k-points): 14 s on 4 vCPUs (Intel Xeon).", "Our DFT code, HSE06 single point with band energies (12 atoms, 81 k-points, bands at 1 k-point): 94 s on 16 vCPUs (AMD EPYC).", "Our DFT code, r²SCAN single point with band energies (12 atoms, 96 k-points, bands at 4 k-points): 33 s on 4 vCPUs (Intel Xeon).", "Our DFT code, r²SCAN DFPT Γ-point phonons, permittivity and Born charges with their ground state (12 atoms, 96 k-points, further k-points of its own for the field's response): 53 s on 16 vCPUs (AMD EPYC).", "pydefect, finite-size charge corrections, 8 runs: 2 to 3 s each on 4 vCPUs (AMD EPYC), summing to 18 s.", "Its runs, timed or not, include those on the perfect crystal, and the semilocal search for the defect's structures."]}}